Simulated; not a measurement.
{"formula": "RuAsP", "space_group": "P2/m", "property": "spin–orbit splittings at the band edges", "method": {"name": "r²SCAN with spin–orbit coupling", "program": "dft", "known_error": "In our tests on 11 semiconductors with no atom heavier than tellurium, r²SCAN's split-off energies were typically 5% under the measured ones (in Carrier and Wei, arXiv:cond-mat/0403409), while its gaps are usually too narrow, and its spin splittings have had only one test against measurement (Sakano et al., arXiv:1205.3005)."}, "notes": ["The bands, and so the gap, were made self-consistent with spin–orbit coupling, with no atom moved.", "The crystal has an inversion, which with time reversal keeps every level twofold, so no band's spins are split.", "Coordinates of k are in the reciprocal axes of the conventional cell."], "caution": "The crystal's structure or ground state is in some doubt; see the notes after the results.", "structure": {"cell": {"a": 5.278, "b": 2.952, "c": 6.059, "beta": 91.67}, "sites": [["Ru", "1a", 0, 0, 0], ["Ru", "1h", 0.5, 0.5, 0.5], ["As", "2m", 0.1709, 0, 0.6347], ["P", "2n", 0.3358, 0.5, 0.1261]], "relaxed_in": "r²SCAN", "starting_structure": "a calculated one from the Materials Project"}, "values": {"r²SCAN_gap_without_the_coupling_eV": 0.31, "r²SCAN_gap_with_the_coupling_eV": 0.32, "valence_top_at": "near k = (0.5, 0.15, −0.5)", "conduction_bottom_at": "near k = (0, 0.24, 0)", "valence_spin_splitting_meV": 0, "valence_spin_splitting_coefficient_α_eV_Å": 0, "conduction_spin_splitting_meV": 0, "conduction_spin_splitting_coefficient_α_eV_Å": 0}, "measured": ["Measured on RuPAs (phase not stated): optical gap 0.8 eV (298 K, approximate, sintered powder, diffuse reflectance)."], "ground_state": {"method": "r²SCAN", "program": "dft", "energy_above_hull_meV_per_atom": 40, "magnetic_order": "none"}, "notes_on_the_results": {"notes": ["Without the coupling, neither edge is a threefold level that lies clear of the other bands, so no split-off energy is given.", "The remaining notes are on the crystal's structure and ground state.", "Another structure of this formula, one from OQMD in space group Pmn2_1, lies 34 meV per atom below the crystal.", "In r²SCAN, a gap as narrow as this crystal's is often half the real one, or less."]}, "run_times": {"this_property": ["r²SCAN+SOC single point with band energies (6 atoms, 168 k-points, with a search for the band edges over many further k-points): 9 s on 16 vCPUs (AMD EPYC)."]}}